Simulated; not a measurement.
{"formula": "LuVO4", "space_group": "Cmcm", "property": "elastic stiffness", "method": {"name": "r²SCAN, from the stresses under strains of about 1% with the atoms relaxed, at 0 K", "program": "dft", "known_error": "In our tests of r²SCAN on semiconductors and insulators without moments, the bulk modulus was typically 6% from the measured one (167 crystals), and the shear modulus 4%, mostly too high (57)."}, "notes": ["The constants are the independent ones, in Voigt's notation, with x along a and y in the plane of a and b.", "The first three moduli are a polycrystal's, as Hill's means of Reuss's and Voigt's bounds, and they give the sound speeds and the Debye temperature. The hydrostatic bulk modulus is a single crystal's, in the limit of zero pressure. The minimum conductivity is Cahill's estimate of what vibrations alone would carry in the same solid fully disordered, at high temperature, and isn't the crystal's.", "An elastically stable crystal can still have unstable vibrations.", "The remaining notes are on the crystal's structure and ground state.", "In our tests on thirteen oxides of pentavalent V, the gap in r²SCAN was from 13% narrower than the measured one to 30% wider, and more often wider."], "values": {"bulk_modulus_GPa": 80.7, "shear_modulus_GPa": 42.4, "young_modulus_GPa": 108, "poisson_ratio": 0.28, "elastically_stable": true, "elastic_constants_GPa": {"C11": 198, "C12": 56.7, "C13": 79.0, "C22": 88.8, "C23": 40.3, "C33": 153, "C44": 49.2, "C55": 61.0, "C66": 26.5}, "density_g_per_cm3": 5.61, "hydrostatic_bulk_modulus_GPa": 73.4, "bulk_modulus_bounds_GPa": [73.4, 88.0], "shear_modulus_bounds_GPa": [40.0, 44.9], "universal_anisotropy_index": 0.82, "bulk_over_shear_modulus": 1.9, "young_moduli_along_x_y_z_GPa": [141, 70.0, 117], "linear_compressibilities_along_x_y_z_per_TPa": [1.03, 8.94, 3.66], "longitudinal_sound_speed_km_per_s": 4.94, "transverse_sound_speed_km_per_s": 2.75, "mean_sound_speed_km_per_s": 3.06, "debye_temperature_K": 376, "minimum_lattice_thermal_conductivity_W_per_m_K": 0.99}, "measured": ["Measured on LuVO4 (I41/amd): bulk modulus 147 GPa (powder, high-pressure X-ray diffraction in methanol-ethanol).", "Measured on LuVO4 (zircon-type, I41/amd): density 6.266 g/cm³ (single crystal, 296 K, X-ray density, single-crystal X-ray diffraction).", "Measured on LuVO4 (zircon type, I41/amd): density 6.23 g/cm³."], "structure": {"cell": {"a": 5.764, "b": 8.593, "c": 6.925}, "sites": [["Lu", "4a", 0, 0, 0], ["V", "4c", 0, 0.3626, 0.25], ["O", "8f", 0, 0.2515, 0.053], ["O", "8g", 0.2439, 0.9746, 0.25]], "relaxed_in": "r²SCAN", "starting_structure": "a calculated one from the Open Quantum Materials Database"}, "ground_state": {"method": "r²SCAN", "program": "dft", "energy_above_hull_meV_per_atom": 77, "magnetic_order": "none"}, "notes_on_the_results": {"notes": ["The remaining notes are on the crystal's structure and ground state.", "The crystal lies 77 meV per atom above another structure of this formula, a measured one (COD 9013518) in space group I4_1/amd."]}, "run_times": {"this_property": ["r²SCAN relaxation in a fixed cell for the elastic constants, 7 runs (12 atoms, 128 k-points): from 8 s (2 steps) to 17 s (5 steps) on 16 vCPUs (AMD EPYC), summing to 98 s."]}}